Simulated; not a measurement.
{"formula": "BiInWO6", "space_group": "P-31c", "property": "effective masses", "method": {"name": "r²SCAN without spin–orbit coupling or phonons, as the bare bands' conductivity masses, averaged over each edge's carriers at 300 K", "program": "The DFT code and BoltzTraP2 26.3.1", "known_error": "Without spin–orbit coupling, masses in compounds of Tl, Pb, Bi, Po or At can be far off, and in our tests on two lead chalcogenides were about four times the measured ones or more."}, "notes": ["A carrier's mass is the harmonic mean over directions.", "The distance to the next band is the least at one k-point, among the states within 0.1 eV of the edge.", "Spin–orbit coupling on its heavy atoms can change the masses markedly.", "The remaining notes are on the crystal's structure and ground state.", "The gap in r²SCAN is typically 20 to 30% too narrow, by our tests.", "With spin–orbit coupling a gap in r²SCAN is usually too narrow, so it needn't be nearer the real one than the gap without."], "values": {"electron_mass_mₑ": 0.62, "electron_masses_by_direction_mₑ": {"in the ab plane": 0.57, "along c": 0.75}, "electron_density_of_states_mass_mₑ": 1.4, "effective_density_of_conduction_states_at_300_K_per_cm3": 4e+19, "conduction_bottom_at": "M", "distance_to_the_next_conduction_band_eV": 0.66, "hole_mass_mₑ": 0.57, "hole_masses_by_direction_mₑ": {"in the ab plane": 0.59, "along c": 0.53}, "hole_density_of_states_mass_mₑ": 0.55, "effective_density_of_valence_states_at_300_K_per_cm3": 1e+19, "valence_top_at": "Γ", "distance_to_the_next_valence_band_eV": 1.11}, "structure": {"cell": {"a": 5.405, "c": 9.709}, "sites": [["Bi", "2b", 0, 0, 0], ["In", "2c", "1/3", "2/3", 0.25], ["W", "2d", "2/3", "1/3", 0.25], ["O", "12i", 0.0318, 0.3796, 0.6382]], "relaxed_in": "r²SCAN", "starting_structure": "a calculated one from the Alexandria database"}, "ground_state": {"method": "r²SCAN", "program": "dft", "energy_above_hull_meV_per_atom": 86, "magnetic_order": "none"}, "run_times": {"this_property": ["r²SCAN single point with band energies (18 atoms, 48 k-points, bands at 40 k-points): 13 s on 4 vCPUs (AMD EPYC).", "r²SCAN single point with band energies, 4 runs (18 atoms, 48 k-points): from 12 s (bands at 161 k-points) to 23 s (bands at 320 k-points) on 16 vCPUs (AMD EPYC), summing to 64 s.", "BoltzTraP2, band interpolation and Boltzmann transport (18 atoms, 3 bands, 316 irreducible k-points): 5 s on 4 vCPUs (AMD EPYC).", "Together these used 18 vCPU-minutes."]}}